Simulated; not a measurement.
{"formula": "CuSeO3", "space_group": "P-1", "property": "surface energy and band edges", "of": {"face": "(0 0 1)", "termination": "half a plane of Cu, with SeO at 1.20 Å beneath it as cut"}, "method": {"name": "r²SCAN on a slab", "program": "dft", "known_error": "Magnets with a gap are untested, and on ten faces of other crystals ionisation energies were on average 0.8 eV too low in r²SCAN and 0.4 eV off in HSE06, and up to 1.7 and 1.1 too low."}, "notes": ["The slab was started in the crystal's magnetic order, and no other was tried at the face.", "The moments are sizes, for each element's outermost atoms, however deep those lie. Each is within a sphere whose radius is about 0.4 of its atom's shortest bond, so a change in that bond at the face changes the value by that alone.", "The cut leaves half of one plane on each side, and a face that ends in a whole plane can have very different values.", "The slab's atoms weren't shaken in DFT, so any distortion that orders the orbitals at the face may have been missed. In our tests with a U on six faces whose ions have a choice of orbitals, shaking lowered two surface energies, by 12 and 23%.", "The slab is bare and stoichiometric. A learned potential (PET-OMat) chose its cut and starting positions, from which r²SCAN relaxed it, with its middle held. A reconstruction may have been missed.", "The remaining notes are on the crystal's structure and ground state.", "r²SCAN can choose the wrong magnetic order, or give one to a crystal that really has none."], "caution": "Some of these results are doubtful; see the notes after them.", "values": {"surface_energy_J_per_m2": 0.26, "ionisation_energy_eV": 5.84, "electron_affinity_eV": 4.84, "gap_at_face_eV": 1.0, "tensile_surface_stress_averaged_over_directions_N_per_m": 0.0, "outer_atoms_move_out_from_slab_middle_A": {"Cu": -1.07}, "moment_within_spheres_of_topmost_atoms_μB": {"Cu": 0.62}, "their_moment_within_spheres_in_the_crystal_μB": {"Cu": 0.66}}, "structure": {"cell": {"a": 4.719, "b": 8.833, "c": 10.644, "alpha": 66.4, "beta": 88.34, "gamma": 89.11}, "sites": [["Cu", "1a", 0, 0, 0], ["Cu", "1b", 0, 0, 0.5], ["Cu", "2i", 0.032, 0.6462, 0.3367], ["Cu", "2i", 0.4718, 0.9863, 0.2575], ["Se", "2i", 0.022, 0.7594, 0.8315], ["Se", "2i", 0.4203, 0.3032, 0.8774], ["Se", "2i", 0.4535, 0.2728, 0.4763], ["O", "2i", 0.0627, 0.1915, 0.3337], ["O", "2i", 0.1243, 0.0681, 0.1471], ["O", "2i", 0.2047, 0.3999, 0.4948], ["O", "2i", 0.2266, 0.7003, 0.1585], ["O", "2i", 0.2836, 0.4385, 0.7282], ["O", "2i", 0.2971, 0.081, 0.5749], ["O", "2i", 0.3142, 0.773, 0.3858], ["O", "2i", 0.311, 0.116, 0.877], ["O", "2i", 0.3708, 0.7973, 0.8312]], "relaxed_in": "r²SCAN", "starting_structure": "a measured one from the Crystallography Open Database", "slab": {"atoms": 180, "thickness_A": 29.3, "surface_cell": {"a": 8.83, "b": 9.44, "gamma": 89.1}}}, "ground_state": {"method": "r²SCAN", "program": "dft", "energy_above_hull_meV_per_atom": 0, "magnetic_order": "antiferromagnetic"}, "notes_on_the_results": {"notes": ["Relaxing moves Cu atoms by up to 1.3 Å, so the values are of a face that has rearranged, and may no longer end as it was cut.", "HSE06 wasn't run on this slab, and so gives no band edges, but it gives the crystal a gap of 3.15 eV.", "The cut breaks 4.8 Cu–O (1.94 to 1.99 Å) bonds per nm², besides 2.4 Cu–O (2.73 Å) contacts, for the two new faces together.", "The remaining notes are on the crystal's structure and ground state.", "Without a U, the gap in r²SCAN of a compound with moments on an open d shell can be several times too narrow."]}, "run_times": {"this_property": ["The learned potential PET-OMat, first guess at the structure, which DFT may not use (60 atoms): 20 s on 4 vCPUs (AMD EPYC).", "The learned potential PET-OMat, screening and relaxations of candidate slabs, 6 runs: from 10 s (at most 96 atoms) to 31 min (at most 188 atoms, 15 faces) on 16 vCPUs, summing to 44 min.", "r²SCAN relaxation in a fixed cell, 5 runs (spin-polarised, cell with vacuum): from 2.5 min (120 atoms, 4 k-points, 8 steps) to 4.3 min (180 atoms, 4 k-points, 5 steps) on 16 vCPUs (AMD EPYC), summing to 17 min.", "r²SCAN relaxation in a fixed cell (240 atoms, 6 k-points, spin-polarised, cell with vacuum, 5 steps): 9.2 min on 32 vCPUs (AMD EPYC).", "r²SCAN single point, 7 runs (spin-polarised): from 30 s (60 atoms, 3×3×3 k-mesh) to 18 min (180 atoms, 9 k-points, cell with vacuum) on 16 vCPUs, summing to 47 min.", "r²SCAN single point, 2 runs (spin-polarised): 5 s (60 atoms, 45 k-points) and 9 s (120 atoms, 9 k-points, cell with vacuum) on one H100 GPU.", "r²SCAN single point with band energies, 4 runs (spin-polarised): from 13 s (60 atoms, 12 k-points, bands at 1 k-point) to 26 min (180 atoms, 9 k-points, bands at 17 k-points, cell with vacuum) on 16 vCPUs, summing to 55 min.", "HSE06 single point with band energies (60 atoms, 8 k-points, bands at 3 k-points, spin-polarised): 2.4 min on 32 vCPUs (AMD EPYC).", "Together these used 50 vCPU-hours and 13 s of an H100.", "These runs were for 3 cuts of its faces together."]}}